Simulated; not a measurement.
{"formula": "Ag2NiRhF8", "space_group": "P2/m", "property": "phonon spectrum", "method": {"name": "harmonic phonons by finite displacements in r²SCAN+U", "program": "The DFT code for the forces and phonopy 4.13 for the interpolation, with our own scripts for the force constants and sums", "known_error": "In our tests on crystals that r²SCAN makes magnetic metals, the highest optical frequency at Γ, without any longitudinal shift, was typically 4% from the measured one and at worst 19% (12 crystals), but it gave a stable ferromagnet (hcp Co) a large imaginary mode in two programs."}, "notes": ["The force constants are from frozen waves at 8 distinct wavevectors, on a superlattice that is at least 10 Å across. The softest waves were calculated again with more k-points.", "The electrons are smeared by 0.15 eV, which weakens any anomaly that comes from the Fermi surface.", "The sums over the modes are given whether or not the crystal survives to each temperature, and leave out anharmonicity, thermal expansion, the electrons' part and the spins' part.", "The k-points can move a metal's low modes far: in our tests a denser mesh raised one by half in one metal, and made a large imaginary one real in another.", "An instability that the Fermi surface causes between the calculated wavevectors could be missed, as could a weak one to a uniform strain.", "The Debye temperature is that of a Debye spectrum with the same mean frequency, and can lie far from the usual one, which rests on the sound waves.", "Wavevectors q are in the reciprocal axes of the conventional cell.", "The remaining notes are on the crystal's structure and ground state.", "r²SCAN+U can choose the wrong magnetic order, or give one to a crystal that really has none."], "caution": "Some of these results are doubtful; see the notes after them.", "values": {"has_imaginary_modes": false, "highest_frequency_cm-1": 519, "optical_frequencies_at_gamma_cm-1": [58, 58, 71, 101, 104, 114, 119, 140, 167, 172, 176, 195, 205, 209, 212, 224, 229, 239, 266, 288, 310, 313, 319, 337, 379, 431, 455, 464, 478, 484, 498, 499, 504], "frequencies_at_zone_boundary_cm-1": {"q = (1/2, 0, 1/2)": [17, 22, 40, 50, 57, 79, 102, 104, 108, 114, 143, 162, 170, 187, 189, 195, 204, 218, 221, 230, 240, 269, 299, 311, 318, 324, 333, 385, 418, 457, 464, 480, 485, 490, 501, 512], "q = (0, 1/2, 1/2)": [32, 42, 74, 77, 78, 81, 82, 86, 106, 117, 153, 154, 163, 183, 195, 198, 201, 227, 227, 229, 271, 282, 283, 293, 298, 307, 353, 372, 434, 460, 463, 474, 478, 486, 500, 516], "q = (1/2, 1/2, 0)": [35, 43, 69, 70, 74, 86, 87, 87, 112, 134, 154, 155, 163, 184, 196, 198, 200, 224, 224, 226, 271, 283, 286, 291, 294, 308, 351, 372, 435, 460, 464, 476, 477, 488, 501, 510], "q = (0, 1/2, 0)": [36, 41, 62, 63, 84, 87, 94, 99, 110, 124, 127, 133, 149, 173, 184, 206, 218, 232, 253, 256, 257, 265, 274, 285, 288, 329, 349, 360, 446, 463, 464, 474, 477, 489, 491, 519], "q = (1/2, 0, 0)": [48, 49, 58, 63, 72, 82, 86, 90, 106, 119, 124, 124, 146, 182, 211, 220, 221, 232, 242, 244, 244, 250, 284, 293, 310, 328, 336, 386, 422, 455, 462, 463, 488, 494, 507, 513], "q = (1/2, 1/2, 1/2)": [51, 60, 62, 67, 71, 81, 100, 103, 110, 120, 123, 126, 145, 180, 190, 192, 221, 223, 255, 258, 267, 273, 278, 288, 290, 327, 351, 365, 440, 455, 468, 473, 482, 494, 495, 509], "q = (0, 0, 1/2)": [52, 55, 59, 70, 71, 82, 84, 88, 107, 107, 110, 117, 143, 186, 203, 224, 226, 227, 243, 249, 250, 252, 282, 294, 309, 329, 335, 386, 422, 454, 462, 463, 491, 497, 504, 512]}, "dispersion_cm-1": {"(ζ, 0, 0)": {"ζ = 0": [0, 0, 0, 58, 58, 71, 101, 104, 113, 119, 140, 167, 172, 176, 195, 205, 209, 212, 224, 229, 239, 266, 288, 310, 313, 319, 337, 379, 431, 455, 464, 478, 484, 498, 499, 504], "ζ = 1/4*": [25, 34, 40, 67, 72, 76, 84, 96, 107, 112, 136, 148, 159, 183, 207, 219, 222, 223, 226, 226, 238, 261, 286, 301, 310, 325, 339, 383, 430, 450, 455, 476, 493, 496, 499, 508], "ζ = 1/2": [48, 49, 58, 63, 72, 82, 86, 90, 106, 119, 124, 124, 146, 182, 211, 220, 221, 232, 242, 244, 244, 250, 284, 293, 310, 328, 336, 386, 422, 455, 462, 463, 488, 494, 507, 513]}, "(0, ζ, 0)": {"ζ = 0": [0, 0, 0, 58, 58, 71, 101, 104, 113, 119, 140, 167, 172, 176, 195, 205, 209, 212, 224, 229, 239, 266, 288, 310, 313, 319, 337, 379, 431, 455, 464, 478, 484, 498, 499, 504], "ζ = 1/4*": [13, 29, 52, 61, 72, 84, 96, 111, 111, 115, 121, 143, 162, 177, 201, 210, 216, 220, 230, 233, 259, 259, 280, 301, 304, 330, 336, 371, 438, 459, 468, 470, 480, 494, 498, 511], "ζ = 1/2": [36, 41, 62, 63, 84, 87, 94, 99, 110, 124, 127, 133, 149, 173, 184, 206, 218, 232, 253, 256, 257, 265, 274, 285, 288, 329, 349, 360, 446, 463, 464, 474, 477, 489, 491, 519]}, "(0, 0, ζ)": {"ζ = 0": [0, 0, 0, 58, 58, 71, 101, 104, 113, 119, 140, 167, 172, 176, 195, 205, 209, 212, 224, 229, 239, 266, 288, 310, 313, 319, 337, 379, 431, 455, 464, 478, 484, 498, 499, 504], "ζ = 1/4*": [26, 38, 43, 65, 71, 76, 85, 99, 106, 112, 129, 142, 155, 182, 206, 218, 222, 222, 229, 234, 239, 262, 284, 302, 309, 326, 339, 383, 430, 450, 454, 476, 495, 498, 500, 505], "ζ = 1/2": [52, 55, 59, 70, 71, 82, 84, 88, 107, 107, 110, 117, 143, 186, 203, 224, 226, 227, 243, 249, 250, 252, 282, 294, 309, 329, 335, 386, 422, 454, 462, 463, 491, 497, 504, 512]}}, "density_of_states": {"bin_width_cm-1": 40, "percent_of_modes": [3, 12, 13, 7, 6, 12, 8, 8, 5, 3, 3, 9, 11]}, "mean_frequency_cm-1": 249, "mean_frequency_by_element_cm-1": {"Ag": 109, "Ni": 225, "Rh": 253, "F": 286}, "debye_temperature_of_the_mean_frequency_K": 477, "widest_gap_cm-1": 32, "branch_groups": [{"branches": 27, "range_cm-1": [0, 353], "kinetic_energy_percent": {"F": 61, "Ag": 22}}, {"branches": 1, "range_cm-1": [360, 386], "kinetic_energy_percent": {"F": 87}}, {"branches": 8, "range_cm-1": [418, 519], "kinetic_energy_percent": {"F": 84, "Rh": 12}}], "zero_point_energy_meV_per_atom": 46.2, "vibrational_free_energy_meV_per_atom": {"50 K": 46, "100 K": 42, "200 K": 27, "298 K": 2, "600 K": -114, "1000 K": -325}, "vibrational_entropy_J_per_K_mol_atoms": {"50 K": 3.6, "100 K": 9.5, "200 K": 20.1, "298 K": 28.1, "600 K": 44.2, "1000 K": 56.7}, "isochoric_heat_capacity_J_per_K_mol_atoms": {"50 K": 5.8, "100 K": 11.7, "200 K": 18.7, "298 K": 21.5, "600 K": 24.0, "1000 K": 24.6}, "isochoric_specific_heat_at_298_K_J_per_g_K": 0.488, "mean_on_site_force_constant_N_per_m": {"Ag": 108, "Ni": 220, "Rh": 585, "F": 114}, "rms_displacement_along_one_axis_at_298_K_Å": null, "rms_displacement_along_one_axis_at_0_K_Å": null, "rms_displacement_by_axis_at_298_K_Å": null}, "structure": {"cell": {"a": 5.046, "b": 6.337, "c": 5.2, "beta": 93.19}, "sites": [["Ag", "2i", 0, 0.2412, 0], ["Ni", "1g", 0.5, 0, 0.5], ["Rh", "1h", 0.5, 0.5, 0.5], ["F", "2m", 0.2605, 0, 0.1993], ["F", "2n", 0.25, 0.5, 0.1967], ["F", "4o", 0.3049, 0.2586, 0.6419]], "relaxed_in": "r²SCAN+U (U = 2.4 eV on Ni)", "starting_structure": "a calculated one from the Alexandria database"}, "ground_state": {"method": "r²SCAN+U", "program": "dft", "energy_above_hull_meV_per_atom": 40, "magnetic_order": "ferromagnetic", "kind_of_order_is_decided_in_this_method": false}, "notes_on_the_results": {"notes": ["No mode is imaginary at the wavevectors that were calculated. Between them the interpolation dips to 5i cm⁻¹ in a few modes, which is probably its own error. Calculated directly at q = (1/2, 0, −1/3), where it gave 5i, the lowest mode is 18 cm⁻¹.", "The zone's boundary is listed only where a wave doubles the cell. The softest mode there has 44% of its kinetic energy on Ag, 27% on F, 18% on Rh and 11% on Ni, and moves the atoms mostly along b.", "The displacements are unsettled and may be far off, and the sums at 50 to 200 K are less sure than the rest, since they rest on the longest waves, which the interpolation makes too soft.", "It's calculated as a metal, without LO–TO splitting, so if the real crystal has a gap, the top of each band of modes may be too low.", "The forces are those of its calculated ferromagnetic order at 0 K.", "The dispersion's lines are in the reciprocal axes of the conventional cell, and run from Γ up to the wave that doubles the primitive cell. A point with * is interpolated, which is least sure for the lowest branches, and can make a real mode imaginary. Here the interpolation may well make the lowest modes too soft.", "The remaining notes are on the crystal's structure and ground state.", "The magnetic order is undecided, since the lowest states are too close to rank with confidence.", "The crystal comes out as a metal with its U, which suits insulators: a U favours moments, and an order of charges or orbitals that would open a gap can be missed."]}, "run_times": {"this_property": ["r²SCAN+U single point, 162 runs (spin-polarised): from 24 s (12 atoms, 360 k-points) to 7.5 min (72 atoms, 60 k-points) on 16 vCPUs (AMD EPYC), summing to 6.3 h.", "phonopy, phonon spectrum and thermal properties from given force constants (12 atoms): 2 s on 4 vCPUs (AMD EPYC).", "phonopy, phonon density of states from given force constants (12 atoms): 2 s on 4 vCPUs (AMD EPYC).", "phonopy, phonon dispersion from given force constants (12 atoms): 2 s on 4 vCPUs (AMD EPYC).", "Together these used 101 vCPU-hours."]}}